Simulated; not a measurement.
{"step": "Pt(acac)2* + O* → Pt(CH3C(O)CHC(CH2)O)(acac)* + OH*", "abbreviations": {"acac": "acetylacetonate, C5H7O2"}, "face": "Pt(111)", "about": "Part of a network of reactions for the thermal atomic layer deposition of Pt on itself. The slab was cut from the crystal at rev-vdW-DF2's lattice (a = 3.954 Å), and is 6.8 Å thick, with its lowest 50% of atoms held. In rev-vdW-DF2's tests of this slab with Cl, CO and an adatom, a finer k-mesh than the energies' moved an energy of adsorption by up to 0.02 eV (1.5%), a wider cell (where the site was the same) by 0.03 eV (1.7%), and more held layers by 0.04 eV (2.7%), where the percentages are of those energies' mean size.", "method": "Plane-wave PAW DFT in our DFT code. rev-vdW-DF2 made the structures and vibrations, from starts that learned potentials proposed, and r²SCAN+rVV10, optB88-vdW and RPBE are single points on those structures. optB88-vdW is close kin to rev-vdW-DF2, so their agreement shows little, and RPBE has no dispersion, so it binds large fragments too weakly. A star marks what is adsorbed. Each fragment is alone in its cell on a clean face, where a film that grows is crowded and rough. Energies are electronic, with no zero-point energy unless they say so. The slab is Pt100, with its lowest 50 atoms held, in a cell of 1.69 nm² by 25 Å, with a dipole correction. Its k-mesh is 2×2 shifted for structures and 2×2 shifted for energies, which are extrapolated from a Gaussian smearing of 0.2 eV. Each energy had a search for lower electronic states. rev-vdW-DF2's also tested for a magnet, and the other methods have spin only where it found one. Wavenumbers are with the slab held still, so by the reduced mass the stretch of a bond to one of its atoms is too low, by up to about half where that atom is much the lighter. Reactants and products are each at their lowest found, and apart, from runs that aren't among those timed here. For a metal complex that any cycle doses, a whole silane, H2, O2, O3 and N2O, that is only among the forms in which it lands from the gas. Atoms count as bonded within 1.22 times the sum of their covalent radii plus 0.1 Å, and hollows of different stacking aren't told apart.", "search": "The learned potential PET-MAD began 18 scans and 40 guesses with the bonds half made, and refined the lowest, which it also tried at 24 other places. Another learned potential climbed from 32 copies of the lowest tops. DFT tried 3 of the lowest paths, and a lower one may exist. Moves between sites and conformers are taken to be faster than the step. One calculator jumped between all these structures, which is the likely cause of any warning on its trajectory's energy.", "known_errors": ["Against 15 barriers of small molecules on Ru, Rh, Ir and NiAl, derived from measurements (three are those of functionals that match molecular beams, one of them RPBE), the mean absolute error was 0.41 eV (46% of the mean size) in rev-vdW-DF2, 0.50 (55%) in r²SCAN+rVV10, 0.35 (39%) in optB88-vdW and 0.16 (18%) in RPBE. On average rev-vdW-DF2 put the 7 from the gas 0.56 eV (77%) too low, the 5 splittings on the surface 0.29 eV (31%) too low and the 3 recombinations 0.28 eV (22%) too high. In rev-vdW-DF2, 29 differences between them of over 0.2 eV (0.87 on average) were 58% off, and 86% had the right sign. So rev-vdW-DF2 missed our pass mark (0.2 eV and 25%, with differences under 50% off and 85% right in sign). RPBE met it. Trends between faces are barely tested. No measured case had a halogen, a precursor or a large ligand, or was on Mo or a silicide.", "In all 26 whole reactions that were checked against tabulated enthalpies (of metal halides, carbonyls and RuO₄), all four methods put the way from the gaseous precursor to the film too far uphill, by a mean 1.6 to 1.9 eV a molecule (47% to 57% of the mean size). Their spread doesn't show this error, and how it's shared among the steps is unknown.", "A random 162 steps were searched again on PET-MAD alone, about three times as hard and from another seed. In rev-vdW-DF2 its top was over 0.1 eV lower (about 14% of a typical barrier) in 24, and that much higher in 11. Only 10 of the lower ones were converged saddles that lead to the products, and those were at most 0.5 eV lower.", "As a test of the program alone, VASP made r²SCAN+rVV10 single points on the same structures for 1099 steps of smaller fragments without spin. Its barriers differed from our DFT code's by a mean 0.004 eV (0.6% of their mean size), and by at most 0.03."], "outcome": "The top is a saddle that was converged on DFT's forces, with a negative curvature along its mode. DFT relaxations from its two sides gave the structures before and after it. Those could stop at 0.05 eV/Å, so either may be a shelf and no true minimum.", "top_above_the_reactants_eV": {"rev-vdW-DF2": 0.86, "r²SCAN+rVV10": 0.89, "optB88-vdW": 0.89, "RPBE": 0.92, "range": "0.06 eV, 7% of their mean size (0.03 eV without RPBE)"}, "reaction_energy_eV": {"rev-vdW-DF2": -0.33, "r²SCAN+rVV10": -0.42, "optB88-vdW": -0.22, "RPBE": -0.05, "range": "0.37 eV, 145% of their mean size (0.20 eV without RPBE)", "signs": "agree"}, "rates": {"about": "By transition-state theory, at kT/h over the highest in free energy of the top and the two sides, with no tunnelling, diffusion or count of equivalent paths. Where two fragments meet, a constant is per site, and is to be multiplied by both coverages. The adsorbate's atoms vibrate harmonically on a rigid slab, with imaginary modes and those under 50 cm⁻¹ raised to that, which understates the entropy of what is loosely bound.", "°C": [200, 300, 400], "forward": {"rev-vdW-DF2_zero_point_change_to_the_top_eV": -0.12, "rev-vdW-DF2_prefactor_over_the_top_at_300_°C_per_s": "1.8e+12", "log10_rate_constant_per_s": {"rev-vdW-DF2": [4.3, 5.7, 6.7], "r²SCAN+rVV10": [4.0, 5.4, 6.5], "optB88-vdW": [4.0, 5.5, 6.5], "RPBE": [3.7, 5.2, 6.2], "range": [0.6, 0.5, 0.5], "range_without_RPBE": [0.3, 0.3, 0.2]}}, "backward": {"rev-vdW-DF2_zero_point_change_to_the_top_eV": -0.12, "rev-vdW-DF2_prefactor_over_the_top_at_300_°C_per_s": "2.1e+13", "log10_rate_constant_per_s": {"rev-vdW-DF2": [1.9, 3.9, 5.4], "r²SCAN+rVV10": [0.6, 2.8, 4.4], "optB88-vdW": [2.8, 4.7, 6.0], "RPBE": [4.2, 5.8, 7.0], "range": [3.6, 3.0, 2.6], "range_without_RPBE": [2.2, 1.9, 1.6]}}}, "in_rev-vdW-DF2": {"apart": {"Pt(acac)2*": "Pt to 1 Pt; C to 1 Pt (×2)", "O*": "O to 3 Pt", "Pt(CH3C(O)CHC(CH2)O)(acac)*": "Pt to 1 Pt; C to 1 Pt (×4)", "OH*": "O to 2 Pt"}, "along_the_path": {"before": {"eV_against_the_top_on_the_structures_mesh": -0.8, "parting_C11–H12_Å": 1.1, "forming_H12–O30_Å": 2.44, "bonded": "Pt to 1 Pt; C to 1 Pt (×2); O to 3 Pt"}, "top": {"eV_against_the_top_on_the_structures_mesh": 0.0, "parting_C11–H12_Å": 1.57, "forming_H12–O30_Å": 1.09, "bonded": "Pt to 1 Pt; C to 1 Pt (×2); O to 3 Pt"}, "after": {"eV_against_the_top_on_the_structures_mesh": -0.01, "parting_C11–H12_Å": 1.83, "forming_H12–O30_Å": 1.01, "bonded": "Pt to 1 Pt; C to 1 Pt (×2); O to 2 Pt"}}, "at_the_top": {"bonds_to_the_slab_Å": {"Pt1–Pt(s)": [2.81], "C8–Pt(s)": [2.18], "C22–Pt(s)": [2.23], "O30–Pt(s)": [2.12, 2.14, 2.29]}, "own_bonds_Å": {"C2–C6": 1.5, "Pt1–O7": 1.99, "C6–O7": 1.27, "C6–C8": 1.46, "C8–C10": 1.49, "C10–C11": 1.4, "Pt1–O15": 1.99, "C10–O15": 1.31, "C16–C20": 1.5, "Pt1–O21": 2.0, "C20–O21": 1.27, "C20–C22": 1.46, "C22–C24": 1.45, "C24–C25": 1.5, "Pt1–O29": 2.0, "C24–O29": 1.27}, "bader_charge_e": -0.15, "bader_charges_e": {"Pt1": 1.02, "C2": 0.01, "C6": 0.77, "O7": -1.03, "C8": -0.07, "C10": 0.67, "C11": -0.15, "O15": -1.02, "C16": 0.01, "C20": 0.79, "O21": -1.03, "C22": -0.08, "C24": 0.78, "C25": 0.01, "O29": -1.03, "O30": -0.91}, "work_function_eV": {"clean": 5.94, "with_it": 4.58}, "d_band_centre_of_the_bonded_atoms_when_clean_eV": -2.17, "largest_move_of_a_slab_atom_Å": 0.26, "wavenumbers_cm-1": "258i 37 42 55 75 103 113 118 130 142 159 160 172 183 194 221 226 239 249 277 279 290 294 296 320 347 397 404 425 462 496 499 529 567 601 611 636 665 676 695 735 851 856 917 925 935 945 970 978 984 991 999 1000 1009 1017 1065 1172 1175 1214 1254 1314 1333 1338 1339 1370 1375 1387 1395 1402 1411 1414 1416 1418 1465 1475 1500 1691 2913 2914 2917 2973 2977 2982 3004 3015 3036 3041 3042 3042 3134", "structure_Å": "Pt1 0.00 0.00 2.90; C2 3.77 -1.95 3.18; H3 4.18 -2.79 2.60; H4 3.80 -2.22 4.25; H5 4.37 -1.05 3.03; C6 2.33 -1.69 2.83; O7 1.91 -0.52 3.11; C8 1.48 -2.78 2.37; H9 2.01 -3.74 2.44; C10 0.11 -2.89 2.94; C11 -0.34 -4.12 3.43; H12 -0.99 -4.87 2.22; H13 -1.23 -4.11 4.06; H14 0.40 -4.91 3.60; O15 -0.70 -1.86 3.00; C16 0.55 4.22 3.20; H17 0.11 5.03 2.60; H18 1.64 4.20 3.06; H19 0.34 4.42 4.26; C20 -0.05 2.89 2.85; O21 0.67 1.88 3.11; C22 -1.43 2.83 2.40; H23 -1.93 3.80 2.47; C24 -2.30 1.74 2.81; C25 -3.73 2.03 3.17; H26 -3.75 2.28 4.25; H27 -4.36 1.15 3.00; H28 -4.12 2.89 2.61; O29 -1.92 0.54 3.02; O30 -1.28 -5.39 1.30; Pt(s) 0.11 0.12 0.10; Pt(s) 1.55 -2.31 0.25; Pt(s) -1.30 2.58 0.19; Pt(s) -1.29 -7.28 0.01; Pt(s) -2.80 -4.64 0.02; Pt(s) 0.19 -4.69 -0.08"}}, "notes": ["Pt(acac)2* is taken as it lands from the gas, with no full bond from its Pt to the slab. A form with one may be much lower, and may be the one in which it lands on another face.", "Whatever has over nine atoms other than H is in a wider cell than the rest. Each energy is taken against its own cell's clean slab."], "run_times": ["a search for a fragment's poses with the learned potential PET-MAD (129 atoms): 2,065 s on 16 vCPUs (AMD EPYC).", "a search for a step's saddles with the learned potential PET-MAD (130 atoms): 3,539 s on 16 vCPUs (AMD EPYC).", "rev-vdW-DF2 search for a saddle and its ends in our DFT code, with the learned potential PET-MAD choosing the steps (130 atoms): 2,776 s on 16 vCPUs (AMD EPYC).", "rev-vdW-DF2 relaxation of a slab in our DFT code (100 atoms): 124 s on 16 vCPUs (Intel Xeon).", "rev-vdW-DF2 single point on a slab in our DFT code, with a search for lower electronic states, 3 runs (100 to 130 atoms): 39 to 1,282 s each on 16 vCPUs (AMD EPYC, Intel Xeon).", "r²SCAN+rVV10 single point on a slab in our DFT code, with a search for lower electronic states, 2 runs (100 to 130 atoms): 258 to 471 s each on 16 vCPUs (AMD EPYC).", "optB88-vdW single point on a slab in our DFT code, with a search for lower electronic states, 2 runs (100 to 130 atoms): 83 to 263 s each on 16 vCPUs (AMD EPYC, Intel Xeon).", "RPBE single point on a slab in our DFT code, with a search for lower electronic states, 2 runs (100 to 130 atoms): 174 to 184 s each on 16 vCPUs (Intel Xeon).", "searches for saddles and their ends with a learned potential, and not DFT (130 atoms): 20 s on one shared H100.", "rev-vdW-DF2 force constants of an adsorbate by finite differences in our DFT code, 5 runs (130 atoms): 1,384 to 3,536 s each on 16 vCPUs (AMD EPYC, Intel Xeon)."]}